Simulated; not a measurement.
{"material": "amorphous Sr₀.₉Mg₀.₁O₁ on GaN", "family": "amorphous insulators on GaN and silicon carbide", "design": {"channel": "GaN", "host": "Sr", "guest": "Mg", "share": 0.1, "nitrogen": 0}, "what": "one periodic stack of amorphous Sr₀.₉Mg₀.₁O₁ and GaN(0001), with two interfaces", "formula": "Ga120Mg5Sr49H18N120O63", "method": "Quenched from the melt with the learned potential PET-MAD, and partly relaxed in r²SCAN with the channel's inner planes held. The barriers use this stack's line-up, HSE06 edges for the channel, and dielectric-dependent PBE0 edges for the vibrating glass. The channel is two mirrored halves, whose backs are capped with hydrogen and face each other across a gap.", "check_against_measurements": {"summary": "Barriers for holes were compared with 18 photoemission values from three groups, mostly of simple oxides on GaN. A change of insulator within one group's values was 0.63 eV off, against 1.03 eV for predicting no change, but among the metal oxides alone it was hardly better than predicting no change. Barriers for electrons failed the same check (1.6 eV off, no better than no change), and oxynitrides, the interface's own dipole and the other properties are unchecked.", "properties": {"barrier for holes": {"bar": "missed, with an error in a change of 0.63 eV, where 0.5 was allowed and predicting no change gives 1.03", "least_change_taken_as_resolved": "0.65 eV"}}, "failed": {"barrier for electrons": "an error in a change of 1.63 eV, against a bar of 0.50 and 1.60 for predicting no change"}}, "known_limit": "Against 12 measured cases on GaN and SiC, ten of this method's conduction edges were within about 0.8 eV, as often high as low. MgO's was about 3 eV too low, and that of an oxide of Al and Ti 1.5 eV too high. So a change in the barrier for electrons between insulators was no better than predicting none.", "caveats": ["By our own rule, a cell is partly crystallised if its cations' strongest Bragg peak is over half a perfect crystal's. Glassy ones have 0.15 to 0.4 of it, and some lie between.", "The hybrid's gaps of these glasses can miss those of real films by about 2 eV either way. Silica's is 9.9 eV against a measured 8.9 (Afanas'ev and Stesmans, 2000), and MgO's barriers on GaN are 2.3 eV for holes and 0.1 for electrons, against a measured 1.2 and 2.8 (Supardan and colleagues, 2019)."], "quench_ps": 13.8, "partly_crystallised": false, "strongest_bragg_peak_of_the_cations": 0.387, "barriers_ev": {"electrons": 0.479, "holes": 0.68}, "r2scan_gap_at_one_k_point_ev": 2.051, "largest_force_left_ev_angstrom": 0.046, "structure_from_learned_potential": {"lattice_angstrom": [[9.567, 5.524, 0.0], [-9.567, 5.524, 0.0], [0.0, 0.0, 52.691]], "sites_fractional": [["Ga", 0.0019, 0.4988, 0.5346], ["Ga", 0.1846, 0.8359, 0.5322], ["Ga", 0.0144, 0.0251, 0.5333], ["Ga", 0.1518, 0.317, 0.5327], ["Ga", 0.3296, 0.6786, 0.5312], ["Ga", 0.3378, 0.1645, 0.5333], ["Ga", 0.4868, 0.4897, 0.5343], ["Ga", 0.6672, 0.8334, 0.5338], ["Ga", 0.4822, 0.9761, 0.5312], ["Ga", 0.6738, 0.3342, 0.5334], ["Ga", 0.839, 0.6764, 0.5344], ["Ga", 0.8298, 0.1606, 0.5264], ["N", 0.1578, 0.6614, 0.5188], ["N", 0.3367, 0.003, 0.5184], ["N", 0.1808, 0.1734, 0.5182], ["N", 0.3202, 0.4985, 0.5226], ["N", 0.5048, 0.8275, 0.5183], ["N", 0.505, 0.333, 0.5212], ["N", 0.6621, 0.6623, 0.5222], ["N", 0.8364, 0.9962, 0.52], ["N", 0.6571, 0.1534, 0.5213], ["N", 0.8386, 0.5061, 0.5214], ["N", 0.013, 0.8473, 0.5234], ["N", 0.9938, 0.3309, 0.5198], ["Ga", 0.165, 0.6658, 0.4826], ["Ga", 0.3332, 0.0008, 0.4823], ["Ga", 0.1687, 0.1672, 0.4824], ["Ga", 0.3319, 0.4999, 0.4842], ["Ga", 0.5012, 0.8327, 0.4822], ["Ga", 0.5003, 0.3332, 0.484], ["Ga", 0.6657, 0.6654, 0.4845], ["Ga", 0.8334, 0.9972, 0.4826], ["Ga", 0.6635, 0.1652, 0.483], ["Ga", 0.8347, 0.5016, 0.4842], ["Ga", 0.0022, 0.8354, 0.4846], ["Ga", 0.0012, 0.3354, 0.4826], ["N", 0.0, 0.5, 0.4711], ["N", 0.1667, 0.8333, 0.4711], ["N", 0.0, 0.0, 0.4711], ["N", 0.1667, 0.3333, 0.4711], ["N", 0.3333, 0.6667, 0.4711], ["N", 0.3333, 0.1667, 0.4711], ["N", 0.5, 0.5, 0.4711], ["N", 0.6667, 0.8333, 0.4711], ["N", 0.5, 0.0, 0.4711], ["N", 0.6667, 0.3333, 0.4711], ["N", 0.8333, 0.6667, 0.4711], ["N", 0.8333, 0.1667, 0.4711], ["Ga", 0.0, 0.5, 0.4339], ["Ga", 0.1667, 0.8333, 0.4339], ["Ga", 0.0, 0.0, 0.4339], ["Ga", 0.1667, 0.3333, 0.4339], ["Ga", 0.3333, 0.6667, 0.4339], ["Ga", 0.3333, 0.1667, 0.4339], ["Ga", 0.5, 0.5, 0.4339], ["Ga", 0.6667, 0.8333, 0.4339], ["Ga", 0.5, 0.0, 0.4339], ["Ga", 0.6667, 0.3333, 0.4339], ["Ga", 0.8333, 0.6667, 0.4339], ["Ga", 0.8333, 0.1667, 0.4339], ["N", 0.1667, 0.6667, 0.4218], ["N", 0.3333, 1.0, 0.4218], ["N", 0.1667, 0.1667, 0.4218], ["N", 0.3333, 0.5, 0.4218], ["N", 0.5, 0.8333, 0.4218], ["N", 0.5, 0.3333, 0.4218], ["N", 0.6667, 0.6667, 0.4218], ["N", 0.8333, 1.0, 0.4218], ["N", 0.6667, 0.1667, 0.4218], ["N", 0.8333, 0.5, 0.4218], ["N", 0.0, 0.8333, 0.4218], ["N", 1.0, 0.3333, 0.4218], ["Ga", 0.1667, 0.6667, 0.3846], ["Ga", 0.3333, 1.0, 0.3846], ["Ga", 0.1667, 0.1667, 0.3846], ["Ga", 0.3333, 0.5, 0.3846], ["Ga", 0.5, 0.8333, 0.3846], ["Ga", 0.5, 0.3333, 0.3846], ["Ga", 0.6667, 0.6667, 0.3846], ["Ga", 0.8333, 1.0, 0.3846], ["Ga", 0.6667, 0.1667, 0.3846], ["Ga", 0.8333, 0.5, 0.3846], ["Ga", 0.0, 0.8333, 0.3846], ["Ga", 1.0, 0.3333, 0.3846], ["N", 0.0, 0.5, 0.3725], ["N", 0.1667, 0.8333, 0.3725], ["N", 0.0, 0.0, 0.3725], ["N", 0.1667, 0.3333, 0.3725], ["N", 0.3333, 0.6667, 0.3725], ["N", 0.3333, 0.1667, 0.3725], ["N", 0.5, 0.5, 0.3725], ["N", 0.6667, 0.8333, 0.3725], ["N", 0.5, 0.0, 0.3725], ["N", 0.6667, 0.3333, 0.3725], ["N", 0.8333, 0.6667, 0.3725], ["N", 0.8333, 0.1667, 0.3725], ["Ga", 0.0, 0.5, 0.3353], ["Ga", 0.1667, 0.8333, 0.3353], ["Ga", 0.0, 0.0, 0.3353], ["Ga", 0.1667, 0.3333, 0.3353], ["Ga", 0.3333, 0.6667, 0.3353], ["Ga", 0.3333, 0.1667, 0.3353], ["Ga", 0.5, 0.5, 0.3353], ["Ga", 0.6667, 0.8333, 0.3353], ["Ga", 0.5, 0.0, 0.3353], ["Ga", 0.6667, 0.3333, 0.3353], ["Ga", 0.8333, 0.6667, 0.3353], ["Ga", 0.8333, 0.1667, 0.3353], ["N", 0.1667, 0.6667, 0.3232], ["N", 0.3333, 1.0, 0.3232], ["N", 0.1667, 0.1667, 0.3232], ["N", 0.3333, 0.5, 0.3232], ["N", 0.5, 0.8333, 0.3232], ["N", 0.5, 0.3333, 0.3232], ["N", 0.6667, 0.6667, 0.3232], ["N", 0.8333, 1.0, 0.3232], ["N", 0.6667, 0.1667, 0.3232], ["N", 0.8333, 0.5, 0.3232], ["N", 0.0, 0.8333, 0.3232], ["N", 1.0, 0.3333, 0.3232], ["H", 0.3333, 1.0, 0.3038], ["H", 0.1667, 0.1667, 0.3038], ["H", 0.3333, 0.5, 0.3038], ["H", 0.5, 0.8333, 0.3038], ["H", 0.6667, 0.6667, 0.3038], ["H", 0.6667, 0.1667, 0.3038], ["H", 0.8333, 0.5, 0.3038], ["H", 0.0, 0.8333, 0.3038], ["H", 1.0, 0.3333, 0.3038], ["Ga", 0.0013, 0.5006, 0.0047], ["Ga", 0.1609, 0.8182, 0.9986], ["Ga", 0.0234, 0.0092, 0.9986], ["Ga", 0.1641, 0.3472, 0.998], ["Ga", 0.3576, 0.6764, 0.9987], ["Ga", 0.3325, 0.1672, 0.0036], ["Ga", 0.4915, 0.4822, 0.9983], ["Ga", 0.6658, 0.8329, 0.0035], ["Ga", 0.4977, 0.0157, 0.9986], ["Ga", 0.6895, 0.3421, 0.9985], ["Ga", 0.8303, 0.6832, 0.9991], ["Ga", 0.8263, 0.1503, 0.9982], ["N", 0.178, 0.6617, 0.0121], ["N", 0.3227, 0.9939, 0.012], ["N", 0.1741, 0.1841, 0.0126], ["N", 0.3369, 0.5017, 0.0117], ["N", 0.5079, 0.8513, 0.0126], ["N", 0.5102, 0.3272, 0.0119], ["N", 0.654, 0.6589, 0.0121], ["N", 0.8433, 0.9937, 0.0118], ["N", 0.6716, 0.1692, 0.0118], ["N", 0.8412, 0.5172, 0.0125], ["N", 0.0052, 0.836, 0.012], ["N", 0.9893, 0.3261, 0.0119], ["Ga", 0.1695, 0.6674, 0.0495], ["Ga", 0.332, 0.9982, 0.0494], ["Ga", 0.1667, 0.169, 0.0496], ["Ga", 0.3337, 0.5, 0.0486], ["Ga", 0.5002, 0.8357, 0.0496], ["Ga", 0.5024, 0.3336, 0.0493], ["Ga", 0.6648, 0.6646, 0.0494], ["Ga", 0.8357, 0.0001, 0.0492], ["Ga", 0.6674, 0.1669, 0.0487], ["Ga", 0.8331, 0.5021, 0.0496], ["Ga", 0.0008, 0.8338, 0.0488], ["Ga", 0.9987, 0.3308, 0.0494], ["N", 0.0, 0.5, 0.0614], ["N", 0.1667, 0.8333, 0.0614], ["N", 0.0, 0.0, 0.0614], ["N", 0.1667, 0.3333, 0.0614], ["N", 0.3333, 0.6667, 0.0614], ["N", 0.3333, 0.1667, 0.0614], ["N", 0.5, 0.5, 0.0614], ["N", 0.6667, 0.8333, 0.0614], ["N", 0.5, 0.0, 0.0614], ["N", 0.6667, 0.3333, 0.0614], ["N", 0.8333, 0.6667, 0.0614], ["N", 0.8333, 0.1667, 0.0614], ["Ga", 0.0, 0.5, 0.0986], ["Ga", 0.1667, 0.8333, 0.0986], ["Ga", 0.0, 0.0, 0.0986], ["Ga", 0.1667, 0.3333, 0.0986], ["Ga", 0.3333, 0.6667, 0.0986], ["Ga", 0.3333, 0.1667, 0.0986], ["Ga", 0.5, 0.5, 0.0986], ["Ga", 0.6667, 0.8333, 0.0986], ["Ga", 0.5, 0.0, 0.0986], ["Ga", 0.6667, 0.3333, 0.0986], ["Ga", 0.8333, 0.6667, 0.0986], ["Ga", 0.8333, 0.1667, 0.0986], ["N", 0.1667, 0.6667, 0.1107], ["N", 0.3333, 1.0, 0.1107], ["N", 0.1667, 0.1667, 0.1107], ["N", 0.3333, 0.5, 0.1107], ["N", 0.5, 0.8333, 0.1107], ["N", 0.5, 0.3333, 0.1107], ["N", 0.6667, 0.6667, 0.1107], ["N", 0.8333, 1.0, 0.1107], ["N", 0.6667, 0.1667, 0.1107], ["N", 0.8333, 0.5, 0.1107], ["N", 0.0, 0.8333, 0.1107], ["N", 1.0, 0.3333, 0.1107], ["Ga", 0.1667, 0.6667, 0.1479], ["Ga", 0.3333, 1.0, 0.1479], ["Ga", 0.1667, 0.1667, 0.1479], ["Ga", 0.3333, 0.5, 0.1479], ["Ga", 0.5, 0.8333, 0.1479], ["Ga", 0.5, 0.3333, 0.1479], ["Ga", 0.6667, 0.6667, 0.1479], ["Ga", 0.8333, 1.0, 0.1479], ["Ga", 0.6667, 0.1667, 0.1479], ["Ga", 0.8333, 0.5, 0.1479], ["Ga", 0.0, 0.8333, 0.1479], ["Ga", 1.0, 0.3333, 0.1479], ["N", 0.0, 0.5, 0.16], ["N", 0.1667, 0.8333, 0.16], ["N", 0.0, 0.0, 0.16], ["N", 0.1667, 0.3333, 0.16], ["N", 0.3333, 0.6667, 0.16], ["N", 0.3333, 0.1667, 0.16], ["N", 0.5, 0.5, 0.16], ["N", 0.6667, 0.8333, 0.16], ["N", 0.5, 0.0, 0.16], ["N", 0.6667, 0.3333, 0.16], ["N", 0.8333, 0.6667, 0.16], ["N", 0.8333, 0.1667, 0.16], ["Ga", 0.0, 0.5, 0.1972], ["Ga", 0.1667, 0.8333, 0.1972], ["Ga", 0.0, 0.0, 0.1972], ["Ga", 0.1667, 0.3333, 0.1972], ["Ga", 0.3333, 0.6667, 0.1972], ["Ga", 0.3333, 0.1667, 0.1972], ["Ga", 0.5, 0.5, 0.1972], ["Ga", 0.6667, 0.8333, 0.1972], ["Ga", 0.5, 0.0, 0.1972], ["Ga", 0.6667, 0.3333, 0.1972], ["Ga", 0.8333, 0.6667, 0.1972], ["Ga", 0.8333, 0.1667, 0.1972], ["N", 0.1667, 0.6667, 0.2093], ["N", 0.3333, 1.0, 0.2093], ["N", 0.1667, 0.1667, 0.2093], ["N", 0.3333, 0.5, 0.2093], ["N", 0.5, 0.8333, 0.2093], ["N", 0.5, 0.3333, 0.2093], ["N", 0.6667, 0.6667, 0.2093], ["N", 0.8333, 1.0, 0.2093], ["N", 0.6667, 0.1667, 0.2093], ["N", 0.8333, 0.5, 0.2093], ["N", 0.0, 0.8333, 0.2093], ["N", 1.0, 0.3333, 0.2093], ["H", 0.3333, 1.0, 0.2287], ["H", 0.1667, 0.1667, 0.2287], ["H", 0.3333, 0.5, 0.2287], ["H", 0.5, 0.8333, 0.2287], ["H", 0.6667, 0.6667, 0.2287], ["H", 0.6667, 0.1667, 0.2287], ["H", 0.8333, 0.5, 0.2287], ["H", 0.0, 0.8333, 0.2287], ["H", 1.0, 0.3333, 0.2287], ["O", 0.6601, 0.8625, 0.5676], ["Sr", 0.5235, 0.2039, 0.5925], ["O", 0.2681, 0.9469, 0.8524], ["O", 0.5559, 0.9476, 0.8584], ["O", 0.7768, 0.6502, 0.6231], ["O", 0.0115, 0.8476, 0.9132], ["Sr", 0.3965, 0.5904, 0.7162], ["O", 0.0445, 0.1734, 0.5591], ["O", 0.4275, 0.276, 0.627], ["O", 0.8329, 0.3494, 0.7491], ["O", 0.5487, 0.2697, 0.7893], ["O", 0.0222, 0.5142, 0.9133], ["O", 0.5642, 0.2832, 0.8581], ["Sr", 0.1089, 0.0571, 0.8773], ["Sr", 0.4696, 0.4112, 0.879], ["Sr", 0.2411, 0.6212, 0.9399], ["O", 0.2335, 0.0853, 0.7239], ["O", 0.1185, 0.0312, 0.6327], ["Sr", 0.347, 0.8112, 0.655], ["O", 0.945, 0.7196, 0.6931], ["O", 0.6954, 0.5287, 0.9138], ["Sr", 0.242, 0.9626, 0.9403], ["Sr", 0.5757, 0.9575, 0.9401], ["O", 0.4495, 0.7183, 0.9672], ["Sr", 0.9709, 0.2815, 0.7144], ["Sr", 0.8004, 0.0762, 0.88], ["Sr", 0.6182, 0.6494, 0.5879], ["Sr", 0.4673, 0.0744, 0.8843], ["Sr", 0.9306, 0.882, 0.605], ["O", 0.3542, 0.512, 0.9104], ["O", 0.785, 0.3374, 0.6215], ["Sr", 0.018, 0.1907, 0.8154], ["Sr", 0.3686, 0.2614, 0.7593], ["O", 0.1851, 0.1241, 0.7907], ["Mg", 0.0289, 0.465, 0.7644], ["O", 0.4579, 0.0164, 0.6249], ["O", 0.0606, 0.1893, 0.6767], ["Sr", 0.9036, 0.575, 0.6537], ["O", 0.3313, 0.0394, 0.672], ["Sr", 0.8644, 0.5272, 0.5917], ["O", 0.0177, 0.1763, 0.9079], ["Sr", 0.8, 0.7029, 0.8366], ["O", 0.8063, 0.7306, 0.9665], ["Sr", 0.1332, 0.745, 0.886], ["Sr", 0.5371, 0.5243, 0.645], ["O", 0.5617, 0.6335, 0.8491], ["Sr", 0.3015, 0.7259, 0.7708], ["Sr", 0.0397, 0.5568, 0.8279], ["O", 0.1355, 0.7519, 0.9658], ["Sr", 0.715, 0.2829, 0.8258], ["O", 0.3388, 0.7698, 0.7018], ["Sr", 0.4808, 0.7331, 0.8844], ["Sr", 0.0755, 0.9647, 0.6832], ["O", 0.1201, 0.3333, 0.6193], ["Sr", 0.741, 0.488, 0.7722], ["Sr", 0.6304, 0.1289, 0.7694], ["O", 0.8449, 0.7032, 0.5684], ["O", 0.3341, 0.8254, 0.5549], ["O", 0.0632, 0.6688, 0.761], ["Mg", 0.0263, 0.1446, 0.6396], ["Sr", 0.2554, 0.2616, 0.5932], ["O", 0.1135, 0.051, 0.9671], ["O", 0.8958, 0.658, 0.8703], ["Sr", 0.3489, 0.2738, 0.6869], ["Sr", 0.5679, 0.2885, 0.9398], ["O", 0.126, 0.4641, 0.7964], ["Sr", 0.6204, 0.2259, 0.6526], ["O", 0.2439, 0.2958, 0.8506], ["O", 0.5469, 0.4697, 0.7374], ["O", 0.0456, 0.4982, 0.5683], ["Sr", 0.0919, 0.6412, 0.714], ["Sr", 0.1307, 0.4051, 0.8818], ["O", 0.7744, 0.3811, 0.9666], ["Sr", 0.9128, 0.6173, 0.9434], ["O", 0.3188, 0.1232, 0.5668], ["Sr", 0.745, 0.496, 0.7104], ["O", 0.3498, 0.1788, 0.9114], ["O", 0.3557, 0.8455, 0.9136], ["O", 0.4605, 0.412, 0.9655], ["O", 0.6085, 0.4011, 0.6758], ["Sr", 0.3502, 0.166, 0.8252], ["Mg", 0.3645, 0.8421, 0.8414], ["Sr", 0.2426, 0.2886, 0.9375], ["O", 0.8285, 0.5339, 0.8127], ["O", 0.2511, 0.6455, 0.857], ["Mg", 0.8176, 0.7238, 0.8978], ["O", 0.4735, 0.0617, 0.9658], ["Sr", 0.3934, 0.9985, 0.7134], ["O", 0.6898, 0.1793, 0.9116], ["Sr", 0.6091, 0.9307, 0.6074], ["Sr", 0.9136, 0.2546, 0.594], ["O", 0.4702, 0.6952, 0.6201], ["Sr", 0.2394, 0.6003, 0.5994], ["Sr", 0.7975, 0.4152, 0.885], ["O", 0.1378, 0.3896, 0.9653], ["O", 0.7672, 0.1144, 0.8015], ["O", 0.439, 0.4547, 0.5681], ["Sr", 0.6591, 0.9, 0.8237], ["O", 0.7968, 0.0823, 0.9653], ["O", 0.9421, 0.4326, 0.6878], ["Sr", 0.9081, 0.9597, 0.9399], ["O", 0.161, 0.4786, 0.7357], ["O", 0.7086, 0.829, 0.9095], ["Mg", 0.3125, 0.0739, 0.6363], ["O", 0.8531, 0.0414, 0.6191], ["Sr", 0.343, 0.5379, 0.8257], ["Sr", 0.1366, 0.4379, 0.6599], ["Sr", 0.1437, 0.9302, 0.7626], ["O", 0.8963, 0.9806, 0.8468], ["O", 0.7174, 0.3226, 0.5661], ["O", 0.3792, 0.9618, 0.758], ["O", 0.4136, 0.7789, 0.8099], ["O", 0.9219, 0.3371, 0.854], ["Sr", 0.5767, 0.6242, 0.941], ["O", 0.1365, 0.6403, 0.636], ["Sr", 0.9084, 0.2916, 0.9395], ["O", 0.3627, 0.4914, 0.6773]]}, "structure_after_r2scan": {"lattice_angstrom": [[9.567, 5.524, 0.0], [-9.567, 5.524, 0.0], [0.0, 0.0, 52.691]], "sites_fractional": [["Ga", 0.0016, 0.4989, 0.5346], ["Ga", 0.1841, 0.8375, 0.5326], ["Ga", 0.0128, 0.0241, 0.5334], ["Ga", 0.1509, 0.3178, 0.5326], ["Ga", 0.3296, 0.6797, 0.5314], ["Ga", 0.3327, 0.1619, 0.5327], ["Ga", 0.4842, 0.4878, 0.5342], ["Ga", 0.6665, 0.8326, 0.5339], ["Ga", 0.4833, 0.9766, 0.5309], ["Ga", 0.6708, 0.3321, 0.5336], ["Ga", 0.8373, 0.6752, 0.5345], ["Ga", 0.8315, 0.1606, 0.5272], ["N", 0.1581, 0.6629, 0.5191], ["N", 0.3365, 0.0021, 0.5182], ["N", 0.1773, 0.1731, 0.518], ["N", 0.3195, 0.4992, 0.5225], ["N", 0.5043, 0.8274, 0.5183], ["N", 0.5019, 0.331, 0.5212], ["N", 0.6605, 0.6608, 0.5222], ["N", 0.8352, 0.9954, 0.52], ["N", 0.6586, 0.1541, 0.5214], ["N", 0.8365, 0.5042, 0.5217], ["N", 0.0117, 0.8465, 0.5235], ["N", 0.9937, 0.3316, 0.5196], ["Ga", 0.165, 0.666, 0.4828], ["Ga", 0.3332, 0.0006, 0.4822], ["Ga", 0.1683, 0.1672, 0.4823], ["Ga", 0.3316, 0.5, 0.4843], ["Ga", 0.5011, 0.8326, 0.4822], ["Ga", 0.5, 0.333, 0.4841], ["Ga", 0.6654, 0.6652, 0.4846], ["Ga", 0.8333, 0.9974, 0.4828], ["Ga", 0.6639, 0.1652, 0.4832], ["Ga", 0.8345, 0.5015, 0.4844], ["Ga", 0.0023, 0.8355, 0.4848], ["Ga", 0.001, 0.3353, 0.4827], ["N", 0.0, 0.5, 0.4711], ["N", 0.1667, 0.8333, 0.4711], ["N", 0.0, 0.0, 0.4711], ["N", 0.1667, 0.3333, 0.4711], ["N", 0.3333, 0.6667, 0.4711], ["N", 0.3333, 0.1667, 0.4711], ["N", 0.5, 0.5, 0.4711], ["N", 0.6667, 0.8333, 0.4711], ["N", 0.5, 0.0, 0.4711], ["N", 0.6667, 0.3333, 0.4711], ["N", 0.8333, 0.6667, 0.4711], ["N", 0.8333, 0.1667, 0.4711], ["Ga", 0.0, 0.5, 0.4339], ["Ga", 0.1667, 0.8333, 0.4339], ["Ga", 0.0, 0.0, 0.4339], ["Ga", 0.1667, 0.3333, 0.4339], ["Ga", 0.3333, 0.6667, 0.4339], ["Ga", 0.3333, 0.1667, 0.4339], ["Ga", 0.5, 0.5, 0.4339], ["Ga", 0.6667, 0.8333, 0.4339], ["Ga", 0.5, 0.0, 0.4339], ["Ga", 0.6667, 0.3333, 0.4339], ["Ga", 0.8333, 0.6667, 0.4339], ["Ga", 0.8333, 0.1667, 0.4339], ["N", 0.1667, 0.6667, 0.4218], ["N", 0.3333, 1.0, 0.4218], ["N", 0.1667, 0.1667, 0.4218], ["N", 0.3333, 0.5, 0.4218], ["N", 0.5, 0.8333, 0.4218], ["N", 0.5, 0.3333, 0.4218], ["N", 0.6667, 0.6667, 0.4218], ["N", 0.8333, 1.0, 0.4218], ["N", 0.6667, 0.1667, 0.4218], ["N", 0.8333, 0.5, 0.4218], ["N", 0.0, 0.8333, 0.4218], ["N", 1.0, 0.3333, 0.4218], ["Ga", 0.1667, 0.6667, 0.3846], ["Ga", 0.3333, 1.0, 0.3846], ["Ga", 0.1667, 0.1667, 0.3846], ["Ga", 0.3333, 0.5, 0.3846], ["Ga", 0.5, 0.8333, 0.3846], ["Ga", 0.5, 0.3333, 0.3846], ["Ga", 0.6667, 0.6667, 0.3846], ["Ga", 0.8333, 1.0, 0.3846], ["Ga", 0.6667, 0.1667, 0.3846], ["Ga", 0.8333, 0.5, 0.3846], ["Ga", 0.0, 0.8333, 0.3846], ["Ga", 1.0, 0.3333, 0.3846], ["N", 0.0, 0.5, 0.3725], ["N", 0.1667, 0.8333, 0.3725], ["N", 0.0, 0.0, 0.3725], ["N", 0.1667, 0.3333, 0.3725], ["N", 0.3333, 0.6667, 0.3725], ["N", 0.3333, 0.1667, 0.3725], ["N", 0.5, 0.5, 0.3725], ["N", 0.6667, 0.8333, 0.3725], ["N", 0.5, 0.0, 0.3725], ["N", 0.6667, 0.3333, 0.3725], ["N", 0.8333, 0.6667, 0.3725], ["N", 0.8333, 0.1667, 0.3725], ["Ga", 0.0, 0.5, 0.3353], ["Ga", 0.1667, 0.8333, 0.3353], ["Ga", 0.0, 0.0, 0.3353], ["Ga", 0.1667, 0.3333, 0.3353], ["Ga", 0.3333, 0.6667, 0.3353], ["Ga", 0.3333, 0.1667, 0.3353], ["Ga", 0.5, 0.5, 0.3353], ["Ga", 0.6667, 0.8333, 0.3353], ["Ga", 0.5, 0.0, 0.3353], ["Ga", 0.6667, 0.3333, 0.3353], ["Ga", 0.8333, 0.6667, 0.3353], ["Ga", 0.8333, 0.1667, 0.3353], ["N", 0.1667, 0.6667, 0.3232], ["N", 0.3333, 1.0, 0.3232], ["N", 0.1667, 0.1667, 0.3232], ["N", 0.3333, 0.5, 0.3232], ["N", 0.5, 0.8333, 0.3232], ["N", 0.5, 0.3333, 0.3232], ["N", 0.6667, 0.6667, 0.3232], ["N", 0.8333, 1.0, 0.3232], ["N", 0.6667, 0.1667, 0.3232], ["N", 0.8333, 0.5, 0.3232], ["N", 0.0, 0.8333, 0.3232], ["N", 1.0, 0.3333, 0.3232], ["H", 0.3333, 1.0, 0.3038], ["H", 0.1667, 0.1667, 0.3038], ["H", 0.3333, 0.5, 0.3038], ["H", 0.5, 0.8333, 0.3038], ["H", 0.6667, 0.6667, 0.3038], ["H", 0.6667, 0.1667, 0.3038], ["H", 0.8333, 0.5, 0.3038], ["H", 0.0, 0.8333, 0.3038], ["H", 1.0, 0.3333, 0.3038], ["Ga", 0.0009, 0.5004, 0.0042], ["Ga", 0.1562, 0.8163, 0.9988], ["Ga", 0.0194, 0.0084, 0.9985], ["Ga", 0.1602, 0.3454, 0.998], ["Ga", 0.3534, 0.6752, 0.9986], ["Ga", 0.3331, 0.1677, 0.0035], ["Ga", 0.4872, 0.4806, 0.9986], ["Ga", 0.6665, 0.8335, 0.0034], ["Ga", 0.4938, 0.0137, 0.9986], ["Ga", 0.6857, 0.3409, 0.9986], ["Ga", 0.8263, 0.6815, 0.9992], ["Ga", 0.8218, 0.1488, 0.9984], ["N", 0.1763, 0.6619, 0.0123], ["N", 0.3195, 0.9927, 0.0122], ["N", 0.173, 0.1826, 0.0123], ["N", 0.3331, 0.5007, 0.0117], ["N", 0.5067, 0.8497, 0.0123], ["N", 0.5091, 0.3279, 0.0122], ["N", 0.6508, 0.6579, 0.0124], ["N", 0.8421, 0.9947, 0.012], ["N", 0.6676, 0.1679, 0.0119], ["N", 0.8399, 0.5161, 0.0121], ["N", 0.0013, 0.8352, 0.012], ["N", 0.9861, 0.3249, 0.0121], ["Ga", 0.1693, 0.6672, 0.0494], ["Ga", 0.3314, 0.9981, 0.0493], ["Ga", 0.1666, 0.1691, 0.0493], ["Ga", 0.3332, 0.5, 0.0485], ["Ga", 0.5001, 0.8358, 0.0493], ["Ga", 0.5023, 0.3336, 0.0493], ["Ga", 0.6643, 0.6645, 0.0494], ["Ga", 0.8357, 0.0003, 0.0492], ["Ga", 0.6668, 0.1668, 0.0486], ["Ga", 0.8332, 0.5023, 0.0493], ["Ga", 0.0003, 0.8338, 0.0487], ["Ga", 0.9981, 0.3308, 0.0492], ["N", 0.0, 0.5, 0.0614], ["N", 0.1667, 0.8333, 0.0614], ["N", 0.0, 0.0, 0.0614], ["N", 0.1667, 0.3333, 0.0614], ["N", 0.3333, 0.6667, 0.0614], ["N", 0.3333, 0.1667, 0.0614], ["N", 0.5, 0.5, 0.0614], ["N", 0.6667, 0.8333, 0.0614], ["N", 0.5, 0.0, 0.0614], ["N", 0.6667, 0.3333, 0.0614], ["N", 0.8333, 0.6667, 0.0614], ["N", 0.8333, 0.1667, 0.0614], ["Ga", 0.0, 0.5, 0.0986], ["Ga", 0.1667, 0.8333, 0.0986], ["Ga", 0.0, 0.0, 0.0986], ["Ga", 0.1667, 0.3333, 0.0986], ["Ga", 0.3333, 0.6667, 0.0986], ["Ga", 0.3333, 0.1667, 0.0986], ["Ga", 0.5, 0.5, 0.0986], ["Ga", 0.6667, 0.8333, 0.0986], ["Ga", 0.5, 0.0, 0.0986], ["Ga", 0.6667, 0.3333, 0.0986], ["Ga", 0.8333, 0.6667, 0.0986], ["Ga", 0.8333, 0.1667, 0.0986], ["N", 0.1667, 0.6667, 0.1107], ["N", 0.3333, 1.0, 0.1107], ["N", 0.1667, 0.1667, 0.1107], ["N", 0.3333, 0.5, 0.1107], ["N", 0.5, 0.8333, 0.1107], ["N", 0.5, 0.3333, 0.1107], ["N", 0.6667, 0.6667, 0.1107], ["N", 0.8333, 1.0, 0.1107], ["N", 0.6667, 0.1667, 0.1107], ["N", 0.8333, 0.5, 0.1107], ["N", 0.0, 0.8333, 0.1107], ["N", 1.0, 0.3333, 0.1107], ["Ga", 0.1667, 0.6667, 0.1479], ["Ga", 0.3333, 1.0, 0.1479], ["Ga", 0.1667, 0.1667, 0.1479], ["Ga", 0.3333, 0.5, 0.1479], ["Ga", 0.5, 0.8333, 0.1479], ["Ga", 0.5, 0.3333, 0.1479], ["Ga", 0.6667, 0.6667, 0.1479], ["Ga", 0.8333, 1.0, 0.1479], ["Ga", 0.6667, 0.1667, 0.1479], ["Ga", 0.8333, 0.5, 0.1479], ["Ga", 0.0, 0.8333, 0.1479], ["Ga", 1.0, 0.3333, 0.1479], ["N", 0.0, 0.5, 0.16], ["N", 0.1667, 0.8333, 0.16], ["N", 0.0, 0.0, 0.16], ["N", 0.1667, 0.3333, 0.16], ["N", 0.3333, 0.6667, 0.16], ["N", 0.3333, 0.1667, 0.16], ["N", 0.5, 0.5, 0.16], ["N", 0.6667, 0.8333, 0.16], ["N", 0.5, 0.0, 0.16], ["N", 0.6667, 0.3333, 0.16], ["N", 0.8333, 0.6667, 0.16], ["N", 0.8333, 0.1667, 0.16], ["Ga", 0.0, 0.5, 0.1972], ["Ga", 0.1667, 0.8333, 0.1972], ["Ga", 0.0, 0.0, 0.1972], ["Ga", 0.1667, 0.3333, 0.1972], ["Ga", 0.3333, 0.6667, 0.1972], ["Ga", 0.3333, 0.1667, 0.1972], ["Ga", 0.5, 0.5, 0.1972], ["Ga", 0.6667, 0.8333, 0.1972], ["Ga", 0.5, 0.0, 0.1972], ["Ga", 0.6667, 0.3333, 0.1972], ["Ga", 0.8333, 0.6667, 0.1972], ["Ga", 0.8333, 0.1667, 0.1972], ["N", 0.1667, 0.6667, 0.2093], ["N", 0.3333, 1.0, 0.2093], ["N", 0.1667, 0.1667, 0.2093], ["N", 0.3333, 0.5, 0.2093], ["N", 0.5, 0.8333, 0.2093], ["N", 0.5, 0.3333, 0.2093], ["N", 0.6667, 0.6667, 0.2093], ["N", 0.8333, 1.0, 0.2093], ["N", 0.6667, 0.1667, 0.2093], ["N", 0.8333, 0.5, 0.2093], ["N", 0.0, 0.8333, 0.2093], ["N", 1.0, 0.3333, 0.2093], ["H", 0.3333, 1.0, 0.2287], ["H", 0.1667, 0.1667, 0.2287], ["H", 0.3333, 0.5, 0.2287], ["H", 0.5, 0.8333, 0.2287], ["H", 0.6667, 0.6667, 0.2287], ["H", 0.6667, 0.1667, 0.2287], ["H", 0.8333, 0.5, 0.2287], ["H", 0.0, 0.8333, 0.2287], ["H", 1.0, 0.3333, 0.2287], ["O", 0.6579, 0.8589, 0.5677], ["Sr", 0.4972, 0.1728, 0.5903], ["O", 0.2456, 0.9357, 0.8527], ["O", 0.5323, 0.936, 0.8588], ["O", 0.7673, 0.6425, 0.623], ["O", 0.9916, 0.8383, 0.9133], ["Sr", 0.385, 0.5819, 0.7165], ["O", 0.0389, 0.1744, 0.5589], ["O", 0.4259, 0.2673, 0.6251], ["O", 0.8112, 0.3273, 0.7492], ["O", 0.5248, 0.2528, 0.7892], ["O", 0.002, 0.5048, 0.9132], ["O", 0.5409, 0.2716, 0.8586], ["Sr", 0.0841, 0.0446, 0.877], ["Sr", 0.4456, 0.399, 0.8792], ["Sr", 0.2228, 0.6133, 0.94], ["O", 0.2247, 0.0806, 0.725], ["O", 0.1112, 0.027, 0.6328], ["Sr", 0.3435, 0.8068, 0.6555], ["O", 0.938, 0.7171, 0.6937], ["O", 0.677, 0.5204, 0.9142], ["Sr", 0.2233, 0.9544, 0.9402], ["Sr", 0.5577, 0.9493, 0.94], ["O", 0.4323, 0.713, 0.9663], ["Sr", 0.9571, 0.2744, 0.7143], ["Sr", 0.7789, 0.0686, 0.8797], ["Sr", 0.6119, 0.6428, 0.5879], ["Sr", 0.4449, 0.0636, 0.8846], ["Sr", 0.9239, 0.8763, 0.6049], ["O", 0.3336, 0.5019, 0.9107], ["O", 0.7979, 0.3433, 0.6234], ["Sr", 0.9934, 0.1784, 0.8159], ["Sr", 0.3469, 0.2557, 0.7603], ["O", 0.1618, 0.11, 0.7907], ["Mg", 0.0056, 0.4485, 0.7644], ["O", 0.45, 0.0082, 0.6254], ["O", 0.0384, 0.1781, 0.6772], ["Sr", 0.9008, 0.5714, 0.6537], ["O", 0.3234, 0.0392, 0.673], ["Sr", 0.8497, 0.5169, 0.5916], ["O", 0.9967, 0.1674, 0.9082], ["Sr", 0.7748, 0.6891, 0.8368], ["O", 0.7927, 0.7258, 0.9669], ["Sr", 0.1114, 0.7347, 0.8861], ["Sr", 0.5267, 0.5156, 0.6452], ["O", 0.5367, 0.6224, 0.8495], ["Sr", 0.2743, 0.7043, 0.7716], ["Sr", 0.0124, 0.5424, 0.8284], ["O", 0.1189, 0.7441, 0.9663], ["Sr", 0.6885, 0.2679, 0.8263], ["O", 0.334, 0.7647, 0.7018], ["Sr", 0.4597, 0.7234, 0.8848], ["Sr", 0.0676, 0.9636, 0.6841], ["O", 0.1133, 0.3272, 0.6196], ["Sr", 0.7216, 0.4709, 0.7719], ["Sr", 0.6065, 0.1103, 0.7701], ["O", 0.8418, 0.7008, 0.5685], ["O", 0.3363, 0.8284, 0.5554], ["O", 0.0345, 0.6501, 0.7609], ["Mg", 0.0159, 0.1373, 0.64], ["Sr", 0.2487, 0.2575, 0.5934], ["O", 0.0966, 0.0468, 0.9662], ["O", 0.8737, 0.6474, 0.8704], ["Sr", 0.3509, 0.2729, 0.6901], ["Sr", 0.5514, 0.2817, 0.9399], ["O", 0.0998, 0.4499, 0.7969], ["Sr", 0.6128, 0.2269, 0.6507], ["O", 0.2198, 0.2826, 0.851], ["O", 0.5301, 0.4589, 0.7369], ["O", 0.0371, 0.4942, 0.5686], ["Sr", 0.0857, 0.6385, 0.7142], ["Sr", 0.1081, 0.3946, 0.8822], ["O", 0.7604, 0.3755, 0.9661], ["Sr", 0.8952, 0.6101, 0.9433], ["O", 0.2956, 0.1097, 0.5657], ["Sr", 0.7397, 0.4928, 0.7102], ["O", 0.3323, 0.1713, 0.9117], ["O", 0.3357, 0.8376, 0.9137], ["O", 0.4449, 0.4039, 0.9662], ["O", 0.599, 0.3947, 0.6761], ["Sr", 0.325, 0.1525, 0.8256], ["Mg", 0.3409, 0.8299, 0.8417], ["Sr", 0.2236, 0.2795, 0.9376], ["O", 0.8008, 0.5183, 0.813], ["O", 0.2262, 0.6334, 0.8575], ["Mg", 0.7969, 0.7145, 0.8979], ["O", 0.4609, 0.0573, 0.9661], ["Sr", 0.3834, 0.9915, 0.7141], ["O", 0.6702, 0.1703, 0.9118], ["Sr", 0.6009, 0.9208, 0.6077], ["Sr", 0.9068, 0.249, 0.5946], ["O", 0.4622, 0.685, 0.6199], ["Sr", 0.2287, 0.5893, 0.6005], ["Sr", 0.7751, 0.4049, 0.8852], ["O", 0.1249, 0.3857, 0.9656], ["O", 0.7426, 0.0998, 0.8029], ["O", 0.4317, 0.4499, 0.5677], ["Sr", 0.6341, 0.8842, 0.8245], ["O", 0.7805, 0.0744, 0.9659], ["O", 0.9339, 0.4318, 0.6887], ["Sr", 0.8893, 0.9518, 0.9398], ["O", 0.1486, 0.4728, 0.7365], ["O", 0.6882, 0.8178, 0.9095], ["Mg", 0.3044, 0.0701, 0.6372], ["O", 0.8445, 0.0346, 0.619], ["Sr", 0.3161, 0.525, 0.8265], ["Sr", 0.125, 0.4289, 0.6605], ["Sr", 0.1287, 0.9191, 0.7626], ["O", 0.8729, 0.9676, 0.8473], ["O", 0.6993, 0.3137, 0.5669], ["O", 0.3581, 0.939, 0.7578], ["O", 0.3898, 0.7641, 0.8105], ["O", 0.8966, 0.3228, 0.8546], ["Sr", 0.5574, 0.6149, 0.9409], ["O", 0.1342, 0.6349, 0.6376], ["Sr", 0.8899, 0.2823, 0.9393], ["O", 0.3507, 0.4805, 0.6776]]}, "definitions": "The barrier for holes is the channel's valence edge less the insulator's, and that for electrons is the insulator's conduction edge less the channel's. By our own rule, the glass's valence edge passes over one filled level for every 20 anions, which in oxides usually puts it 0.2 to 0.7 eV under the highest, and with nitrogen can put it further. Its conduction edge passes over up to as many empty levels that are spread over fewer than ten atoms.", "run_times": ["r²SCAN and HSE06 on the channel's crystal (4 atoms): 11 s on 16 vCPUs (Intel Xeon).", "melt, quench and vibrations of the glass with PET-MAD, 6 runs (102 atoms): 894 to 1,882 s each on 4 vCPUs (AMD EPYC, Intel Xeon).", "r²SCAN relaxation of the glass in the DFT code, 6 runs (102 atoms): 158 to 782 s each on 16 vCPUs (Intel Xeon).", "levels of the glass in the DFT code, once with HSE06 and twice with dielectric-dependent PBE0, 6 runs (102 atoms): 407 to 656 s each on 16 vCPUs (Intel Xeon).", "melt and quench of the insulator on the channel with PET-MAD, 10 runs (285 atoms): 1,253 to 2,667 s each on 16 vCPUs (AMD EPYC).", "r²SCAN relaxation of the stack in the DFT code, 10 runs (375 atoms): 675 to 1,711 s each on 16 vCPUs (Intel Xeon)."]}